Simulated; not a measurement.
{"material": "P-6m2 MoP(0001) on P3₁12 V₆C₅(0001)", "family": "joints between two conductors", "design": {"substrate": "V6C5", "film": "MoP", "fit": 1}, "method": "One abrupt interface between two stoichiometric slabs in vacuum, at 0 K, with the film strained to the substrate. Indices are on the axes of each space group's standard setting. Each crystal was relaxed beforehand in r²SCAN+rVV10 in VASP. The learned potential PET-MAD ranked its faces and endings, and with D3 chose the arrangement, and but for magnetic metals and some other magnets set the film's thinning and inner displacements and each slab's far face, which DFT holds as they are. r²SCAN+rVV10 in our DFT code (PAW, 480 eV, dipole correction) relaxed up to 6 Å on each side of the interface, and the same atoms of each slab alone, for up to three pairs of endings. The values are those of the pair with the highest work of separation less the cost of its two cuts, which is the potential's less what the bare slabs gain in DFT.", "check_against_measurements": {"summary": "The works were compared with published values for 30 pairs. The 6 pairs of solid elements, whose values rest on estimated surface energies, were 0.27 J/m² off (root mean square), but the 24 of a metal on a carbide, nitride or boride, mostly measured as liquid drops and then raised by 28% (the median by which the solid metals' calculated surface energies exceed their liquids' measured surface tensions), were 1.3 J/m² too high on average, and their differences hardly beat predicting none (1.15 against 1.26 J/m²). The work functions of 41 faces, nearly all of elements, were 0.31 eV off, and 0.11 eV too low on average. Works between other compounds, and the distance, are unchecked. About a fifth of the library was added after this comparison: most of its magnets, ordered alloys and semimetals, every crystal of over 24 atoms, and those with Pr, Nd or a noble gas.", "properties": {"work of separation": {"bar": "missed, with an error in a change of 1.18 J/m², against a bar of 0.45 and 1.44 for predicting no change", "least_change_taken_as_resolved": "1.45 J/m²"}, "contact potential": {"bar": "missed, with an error in a change of 0.41 eV, against a bar of 0.30 and 0.82 for predicting no change", "least_change_taken_as_resolved": "0.45 eV"}}}, "warnings": ["Only those faces of V₆C₅ that have small cells were tried, so it may have one of lower energy.", "Nothing tests how far the two crystals would react in time, or whether this interface could be grown. Other faces, endings or oxygen contents can give very different values."], "caution": "Some of these results are doubtful; see the notes after them.", "substrate": {"formula": "V6C5", "space_group": "P3_112", "lattice_lengths_A": [5.075, 5.075, 14.283], "face": "(0001)", "cells_in_the_ending": 1, "outer_planes_before_relaxing": "C, V₃ at 1.2 Å, C₃ at 2.4 Å (the cut goes through a plane of C₂, and leaves it partly filled, with C)", "on_the_relaxed_bare_face": "each element's outermost atom lies at a depth of 0.0 Å for C and 1.1 Å for V", "bare_work_function_eV": 5.49}, "film": {"formula": "MoP", "space_group": "P-6m2", "lattice_lengths_A": [3.229, 3.229, 3.18], "face": "(0001)", "cells_in_the_ending": 1, "outer_planes_before_relaxing": "Mo, P at 1.6 Å", "on_the_relaxed_bare_face": "each element's outermost atom lies at a depth of 0.0 Å for Mo and 1.4 Å for P", "note": "The lattice lengths are the unstrained crystal's, and the bare levels the strained film's.", "bare_work_function_eV": 4.16}, "fit": "7 cells of MoP(0001) on 3 of V₆C₅(0001), with [5-4-10] along [1-100], in 66.9 Å² and 155 atoms; the film is strained by +2.9% and +2.9% in the plane and −1.6% along its normal", "values": {"work_of_separation_J_per_m2": 5.92, "shortest_distance_across_A": 2.08, "contact_potential_eV": -1.33}, "standard_errors": {}, "definitions": {"work_of_separation_J_per_m2": "The energy to part the interface into two relaxed slabs, with the film still strained.", "shortest_distance_across_A": "The shortest distance between an atom of the substrate and one of the film.", "contact_potential_eV": "The film's work function less the substrate's, on the bare faces that join."}, "search": ["the learned potential PET-MAD, with D3's dispersion, relaxed 64 placings of 2 pairs of endings, and has a work of separation of 6.35 J/m² for this one", "V₆C₅ ends, before relaxing and in one cell of its face, in C, V₃ at 1.2 Å, C₃ at 2.4 Å (the cut goes through a plane of C₂, and leaves it partly filled, with C)", "MoP ends, before relaxing and in one cell of its face, in Mo, P at 1.6 Å"], "other_endings": [], "bonding": "shortest distance across 2.08 Å (Mo–C, the film's atom first); contacts within 1.17 times their covalent radii and 0.7 Å of both atoms' shortest: Mo–C 13.5 per nm² at 2.08–2.25 Å, Mo–V 13.5 per nm² at 2.50–2.94 Å", "structure": {"cell_A": [[0.0, 8.789, 0.0], [-7.612, -4.395, 0.0], [0.0, 0.0, 40.32]], "symbols": "C V V V C C C V V V C C V V V C C C V V V C C V V V C C C V V V C C V V V C C C V V V C C V V V C C C V V V C C V V V C C C V V V C C V V V C C C V V V C C V V V C C C V V V C C V V V C C C V V V C P Mo P Mo P Mo P Mo P Mo P Mo P Mo P Mo P Mo P Mo P Mo P Mo P Mo P Mo P Mo P Mo P Mo P Mo P Mo P Mo P Mo P Mo P Mo P Mo P Mo P Mo P Mo P Mo", "substrate_atoms": 99, "positions_from_the_learned_potential_A": [[-3.4, 1.01, 7.1], [-1.83, 0.99, 8.2], [-6.7, 4.04, 8.2], [-4.17, 2.35, 8.3], [-5.07, 3.91, 9.3], [-2.54, 2.45, 9.31], [-5.08, 0.99, 9.31], [-6.03, 2.45, 10.46], [-3.33, 4.01, 10.46], [-3.32, 0.87, 10.55], [-1.68, 0.97, 11.7], [-6.76, 3.9, 11.7], [-2.4, 2.44, 12.9], [-5.14, 0.86, 12.92], [-5.14, 4.01, 12.99], [-5.9, 2.45, 14.08], [-3.38, 0.98, 14.08], [-3.4, 3.9, 14.08], [-4.17, 2.34, 15.17], [-6.9, 3.9, 15.25], [-1.62, 1.09, 15.26], [-2.56, 2.43, 16.46], [-5.07, 0.98, 16.47], [-3.47, 1.07, 17.71], [-3.26, 3.91, 17.66], [-5.96, 2.33, 17.72], [-4.27, 2.45, 18.86], [-1.75, 0.97, 18.81], [-6.74, 3.95, 18.83], [-5.02, 3.95, 19.91], [-5.08, 0.93, 20.07], [-2.66, 2.47, 19.99], [-3.35, 3.9, 21.26], [-5.93, -3.38, 7.1], [-4.37, 5.39, 8.2], [-1.62, 4.04, 8.2], [-6.71, -2.04, 8.3], [-7.61, -0.48, 9.3], [-5.08, -1.94, 9.31], [-0.0, 0.99, 9.31], [-0.96, 2.45, 10.46], [-5.87, -0.39, 10.46], [-5.86, 5.27, 10.55], [-4.22, 5.36, 11.7], [-1.69, 3.9, 11.7], [-4.94, -1.95, 12.9], [-0.07, 0.86, 12.92], [-0.06, 4.01, 12.99], [-0.82, 2.45, 14.08], [-5.92, -3.42, 14.08], [-5.94, -0.5, 14.08], [-6.71, -2.06, 15.17], [-1.82, 3.9, 15.25], [-4.16, 5.49, 15.26], [-5.07, -1.94, 16.47], [-7.6, -3.4, 16.45], [-5.98, -3.3, 17.68], [-5.78, -0.47, 17.71], [-0.94, 2.33, 17.68], [-6.79, -1.93, 18.74], [-4.22, 5.38, 18.86], [-1.7, 3.88, 18.84], [-0.0, 3.87, 19.86], [-0.09, 0.98, 19.9], [-5.19, -1.97, 20.03], [-7.2, -1.91, 21.28], [-0.86, 5.41, 7.1], [-6.91, 0.99, 8.2], [-4.16, -0.35, 8.2], [-1.64, 6.75, 8.3], [-2.54, -0.48, 9.3], [-0.0, 6.85, 9.31], [-2.54, 5.38, 9.31], [-3.49, -1.95, 10.46], [-0.79, -0.39, 10.46], [-0.78, 5.27, 10.55], [-6.76, 0.97, 11.7], [-4.22, -0.5, 11.7], [-7.48, 2.44, 12.9], [-2.61, 5.26, 12.92], [-2.6, -0.38, 12.99], [-3.36, 6.85, 14.08], [-0.85, 5.37, 14.08], [-0.86, 8.29, 14.08], [-1.63, 6.73, 15.17], [-4.36, -0.49, 15.25], [-6.7, 1.09, 15.26], [-7.61, 2.44, 16.46], [-2.53, 5.38, 16.47], [-0.88, 5.46, 17.69], [-0.71, 8.3, 17.63], [-3.45, 6.73, 17.73], [-1.68, 6.82, 18.83], [-6.75, 0.99, 18.91], [-4.24, -0.52, 18.94], [-2.47, -0.51, 19.84], [-2.52, 5.27, 20.0], [-0.02, 6.95, 19.91], [-0.84, -0.47, 21.23], [-7.34, -1.77, 33.22], [-5.89, -0.51, 31.69], [-7.34, -1.76, 30.12], [-5.89, -0.51, 28.55], [-7.34, -1.75, 26.99], [-5.87, -0.48, 25.43], [-7.33, -1.76, 23.95], [-5.91, -0.59, 22.3], [-5.17, 4.51, 33.22], [-3.72, 5.77, 31.69], [-5.17, 4.51, 30.12], [-3.72, 5.77, 28.55], [-5.15, 4.51, 26.99], [-3.72, 5.78, 25.42], [-5.17, 4.48, 23.87], [-3.81, 5.68, 22.28], [-0.82, 8.28, 33.22], [-6.98, -3.65, 31.69], [-0.82, 8.28, 30.12], [-6.98, -3.65, 28.55], [-0.82, 8.28, 27.0], [-6.97, -3.66, 25.47], [-0.84, 8.28, 23.93], [-7.0, -3.66, 22.41], [-2.99, 2.0, 33.22], [-1.54, 3.26, 31.69], [-2.99, 2.0, 30.12], [-1.54, 3.26, 28.55], [-3.0, 2.01, 26.99], [-1.55, 3.27, 25.43], [-2.96, 2.01, 23.86], [-1.48, 3.28, 22.29], [-6.26, 1.37, 33.22], [-4.81, 2.63, 31.69], [-6.26, 1.38, 30.12], [-4.81, 2.63, 28.55], [-6.26, 1.38, 26.99], [-4.81, 2.61, 25.42], [-6.28, 1.38, 23.76], [-4.66, 2.63, 22.27], [-1.91, 5.14, 33.22], [-0.46, 6.39, 31.69], [-1.91, 5.14, 30.12], [-0.46, 6.4, 28.55], [-1.91, 5.15, 26.99], [-0.46, 6.38, 25.44], [-1.92, 5.16, 23.83], [-0.56, 6.49, 22.34], [-4.08, -1.14, 33.22], [-2.63, 0.12, 31.69], [-4.08, -1.14, 30.12], [-2.63, 0.12, 28.55], [-4.09, -1.14, 26.99], [-2.66, 0.12, 25.45], [-4.06, -1.11, 23.78], [-2.54, 0.19, 22.33]], "relaxed_positions_A": [[-3.4, 1.01, 7.1], [-1.83, 0.99, 8.2], [-6.7, 4.04, 8.2], [-4.17, 2.35, 8.3], [-5.07, 3.91, 9.3], [-2.54, 2.45, 9.31], [-5.08, 0.99, 9.31], [-6.03, 2.45, 10.46], [-3.33, 4.01, 10.46], [-3.32, 0.87, 10.55], [-1.68, 0.97, 11.7], [-6.76, 3.9, 11.7], [-2.4, 2.44, 12.9], [-5.14, 0.86, 12.92], [-5.14, 4.01, 12.99], [-5.9, 2.45, 14.08], [-3.38, 0.98, 14.08], [-3.4, 3.9, 14.08], [-4.17, 2.34, 15.17], [-6.9, 3.9, 15.25], [-1.62, 1.09, 15.26], [-2.56, 2.44, 16.46], [-5.07, 0.98, 16.47], [-3.46, 1.07, 17.71], [-3.25, 3.91, 17.67], [-5.96, 2.33, 17.72], [-4.27, 2.45, 18.86], [-1.74, 0.95, 18.81], [-6.73, 3.95, 18.83], [-5.0, 3.96, 19.92], [-5.09, 0.94, 20.1], [-2.66, 2.46, 20.0], [-3.35, 3.89, 21.27], [-5.93, -3.38, 7.1], [-4.37, 5.39, 8.2], [-1.62, 4.04, 8.2], [-6.71, -2.04, 8.3], [-7.61, -0.48, 9.3], [-5.08, -1.94, 9.31], [-0.0, 0.99, 9.31], [-0.96, 2.45, 10.46], [-5.87, -0.39, 10.46], [-5.86, 5.27, 10.55], [-4.22, 5.36, 11.7], [-1.69, 3.9, 11.7], [-4.94, -1.95, 12.9], [-0.07, 0.86, 12.92], [-0.06, 4.01, 12.99], [-0.82, 2.45, 14.08], [-5.92, -3.42, 14.08], [-5.94, -0.5, 14.08], [-6.71, -2.06, 15.17], [-1.82, 3.9, 15.25], [-4.16, 5.49, 15.26], [-5.07, -1.93, 16.47], [-7.6, -3.41, 16.45], [-5.99, -3.3, 17.68], [-5.77, -0.48, 17.73], [-0.94, 2.33, 17.68], [-6.79, -1.92, 18.75], [-4.21, 5.38, 18.87], [-1.7, 3.87, 18.83], [-0.01, 3.88, 19.85], [-0.07, 0.99, 19.89], [-5.18, -1.97, 20.09], [-7.25, -1.9, 21.28], [-0.86, 5.41, 7.1], [-6.91, 0.99, 8.2], [-4.16, -0.35, 8.2], [-1.64, 6.75, 8.3], [-2.54, -0.48, 9.3], [-0.0, 6.85, 9.31], [-2.54, 5.38, 9.31], [-3.49, -1.95, 10.46], [-0.79, -0.39, 10.46], [-0.78, 5.27, 10.55], [-6.76, 0.97, 11.7], [-4.22, -0.5, 11.7], [-7.48, 2.44, 12.9], [-2.61, 5.26, 12.92], [-2.6, -0.38, 12.99], [-3.36, 6.85, 14.08], [-0.85, 5.37, 14.08], [-0.86, 8.29, 14.08], [-1.63, 6.73, 15.17], [-4.36, -0.49, 15.25], [-6.7, 1.09, 15.26], [-7.61, 2.44, 16.46], [-2.53, 5.38, 16.47], [-0.89, 5.48, 17.7], [-0.71, 8.29, 17.64], [-3.44, 6.72, 17.74], [-1.67, 6.82, 18.84], [-6.75, 0.98, 18.9], [-4.23, -0.51, 18.94], [-2.46, -0.52, 19.86], [-2.5, 5.27, 20.02], [0.01, 6.93, 19.94], [-0.83, -0.42, 21.23], [-7.37, -1.76, 33.24], [-5.92, -0.5, 31.71], [-7.37, -1.75, 30.13], [-5.92, -0.49, 28.57], [-7.36, -1.75, 27.03], [-5.9, -0.46, 25.45], [-7.35, -1.74, 24.0], [-5.95, -0.62, 22.3], [-5.2, 4.52, 33.24], [-3.75, 5.78, 31.71], [-5.2, 4.53, 30.13], [-3.75, 5.78, 28.57], [-5.18, 4.52, 27.01], [-3.75, 5.79, 25.43], [-5.19, 4.49, 23.88], [-3.8, 5.7, 22.28], [-0.85, 8.29, 33.24], [-7.01, -3.64, 31.71], [-0.85, 8.29, 30.13], [-7.01, -3.63, 28.57], [-0.85, 8.29, 27.03], [-6.99, -3.64, 25.49], [-0.87, 8.3, 24.0], [-7.07, -3.63, 22.42], [-3.02, 2.01, 33.24], [-1.57, 3.27, 31.71], [-3.02, 2.02, 30.13], [-1.57, 3.27, 28.57], [-3.03, 2.02, 27.03], [-1.58, 3.28, 25.47], [-2.98, 2.03, 23.91], [-1.48, 3.27, 22.33], [-6.28, 1.38, 33.24], [-4.83, 2.64, 31.71], [-6.28, 1.39, 30.13], [-4.83, 2.64, 28.57], [-6.28, 1.39, 27.02], [-4.85, 2.62, 25.43], [-6.33, 1.39, 23.79], [-4.68, 2.6, 22.28], [-1.94, 5.15, 33.24], [-0.48, 6.41, 31.71], [-1.93, 5.16, 30.13], [-0.48, 6.41, 28.57], [-1.94, 5.16, 27.02], [-0.48, 6.38, 25.46], [-1.94, 5.15, 23.88], [-0.63, 6.55, 22.33], [-4.11, -1.13, 33.24], [-2.66, 0.13, 31.71], [-4.11, -1.12, 30.13], [-2.66, 0.13, 28.57], [-4.11, -1.13, 27.02], [-2.69, 0.15, 25.48], [-4.07, -1.09, 23.81], [-2.54, 0.22, 22.33]], "largest_force_eV_per_A": 0.036}, "notes_on_the_results": {"warnings": ["The joined cell has rearranged, moving an atom of C in V₆C₅ by 1.9 Å, and another search could end elsewhere."]}, "run_times": ["structure search with the learned potential PET-MAD and D3 (155 atoms): 316 s on 16 vCPUs (Intel Xeon).", "r²SCAN+rVV10 relaxation of a slab in our DFT code, 3 runs (56 to 155 atoms): 74 to 240 s each on 16 vCPUs (AMD EPYC, Intel Xeon).", "r²SCAN+rVV10 single point of a slab in our DFT code, 3 runs (56 to 155 atoms): 40 to 335 s each on 16 vCPUs (AMD EPYC, Intel Xeon)."]}